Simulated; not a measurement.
{"formula": "Li4PdIrO6", "space_group": "C2", "property": "orbital make-up of the electronic states", "method": {"name": "r²SCAN, with Löwdin's projections of the states", "program": "our DFT code", "known_error": "In our tests on 61 crystals, our DFT code and VASP agreed within 0.05 eV on a centre and 1 point on a share nine times in ten, but another choice of orbitals often changes a share by 10 to 60% of itself, and typically moves a centre by 0.1 eV, or by 0.3 for an early metal's d and 0.7 for a metal's p."}, "notes": ["Our DFT code projects the states on free atoms' orbitals, made orthogonal by Löwdin's method, and our own script averages over energy, so counts and shares are approximate.", "A shell's centre is the mean energy of the middle 80% of its filled states, over all its element's atoms, and its marks are the means around their 10% and 90% points. Its count includes its share of the bonds, so a formally empty shell has one too.", "What a shell has below the lowest energy that is counted, as in the 2s bands of N, O and F, is left out, so its count can be short.", "Energies are from the valence-band top, and states are counted down to −12 eV. A shell may have gaps between its marks, so its centre is a mean and needn't be a level. Weight in a distant band can pull a mark far out, and the centre too.", "The shares of the highest filled and the lowest empty state are means over any states that are degenerate with them. Those within 0.3 eV can differ, since a flatter band nearby can outweigh that state.", "The rest of the states lies in shells that aren't named, such as most elements' outer s, or in no orbital, as between the atoms. Most metals' empty p shells aren't projected on, so their neighbours' counts and shares take in part of that weight.", "These states are calculated without spin–orbit coupling, which would split Ir 5d, and could mix or swap the make-up of the band edges.", "The remaining notes are on the crystal's structure and ground state.", "The ground state's two gaps alone don't show whether spin–orbit coupling has inverted the bands.", "With spin–orbit coupling a gap in r²SCAN is usually too narrow, unless the bands are inverted, so it needn't be nearer the real one than the gap without.", "The magnetic orders were compared without spin–orbit coupling, which is strong on Ir, and can change which is lowest.", "r²SCAN can choose the wrong magnetic order, or give one to a crystal that really has none."], "caution": "The crystal's structure or ground state is in some doubt; see the notes after the results.", "structure": {"cell": {"a": 5.136, "b": 8.979, "c": 5.055, "beta": 109.64}, "sites": [["Li", "2a", 0, 0, 0], ["Li", "2a", 0, 0.3268, 0], ["Li", "2a", 0, 0.6493, 0], ["Li", "2b", 0, 0.156, 0.5], ["Pd", "2b", 0, 0.4915, 0.5], ["Ir", "2b", 0, 0.8239, 0.5], ["O", "4c", 0.2293, 0.6587, 0.7347], ["O", "4c", 0.2456, 0.8318, 0.269], ["O", "4c", 0.2492, 0.9856, 0.7352]], "relaxed_in": "r²SCAN", "starting_structure": "a calculated one from the Open Quantum Materials Database"}, "values": {"filled_shells": {"Pd 4d": {"electrons_per_atom": 8.0, "centre_eV": -4.51, "lower_mark_eV": -7.0, "upper_mark_eV": -1.6}, "Ir 5d": {"electrons_per_atom": 6.7, "centre_eV": -3.59, "lower_mark_eV": -7.0, "upper_mark_eV": -0.2}, "O 2p": {"electrons_per_atom": 5.0, "centre_eV": -4.06, "lower_mark_eV": -6.7, "upper_mark_eV": -1.5}}, "shares_within_0.3_eV_of_the_valence_band_top_percent": {"Ir 5d": 52, "O 2p": 40, "Pd 4d": 5, "the rest": 3}, "shares_within_0.3_eV_of_the_conduction_band_bottom_percent": {"Ir 5d": 55, "O 2p": 35, "Pd 4d": 7, "the rest": 3}, "shares_of_the_highest_filled_state_percent": {"Ir 5d": 49, "O 2p": 45, "Pd 4d": 3, "the rest": 2}, "shares_of_the_lowest_empty_state_percent": {"Ir 5d": 55, "O 2p": 32, "Pd 4d": 10, "the rest": 4}, "other_spins_edge_below_the_valence_band_top_eV": 0.22, "other_spins_edge_above_the_conduction_band_bottom_eV": 0.67, "top_and_bottom_have_opposite_spins": false}, "ground_state": {"method": "r²SCAN", "program": "our DFT code", "energy_above_hull_meV_per_atom": 34, "magnetic_order": "ferromagnetic", "kind_of_order_is_decided_in_this_method": false}, "notes_on_the_results": {"notes": ["The remaining notes are on the crystal's structure and ground state.", "The magnetic order is undecided, since the lowest states are too close to rank with confidence.", "The gap depends on the order: in r²SCAN and on the same k-points, another state, with opposed spins and no net moment, has a gap that is 0.09 eV wider.", "A distortion to a lower symmetry strains the crystal by up to 1.0% and shifts atoms by up to 0.07 Å, which is averaged out in the structure that is given.", "Without a U, the gap in r²SCAN of a compound with moments on an open d shell can be several times too narrow."]}, "run_times": {"this_property": ["Our DFT code, r²SCAN single point with density of states (48 atoms, 108 k-points, 484-point k-mesh for the density of states, spin-polarised): 21 min on 16 vCPUs (Intel Xeon)."]}}